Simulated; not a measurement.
{"formula": "C14H15N5S", "space_group": "P-1", "property": "Bader charges", "method": {"name": "r²SCAN+rVV10, with Bader's analysis of the density", "program": "our DFT code", "known_error": "In our tests on over 100 crystals, our DFT code's and VASP's mean charges of an element differed by 0.01 e in the median, and by about 0.3 e at most, in perchlorates, where our DFT code's match a calculation with all the electrons."}, "notes": ["Sites are numbered by element in the order of the structure's list, and are given only where an element's atoms differ by 0.05 e or more.", "A Bader charge is not an oxidation state: in a salt it's usually smaller, and in an alloy it also counts how the atoms share the space.", "Our own script averages the atoms' charges, and gives any maximum of the density on a bond between two like atoms of a non-metal or metalloid to those atoms."], "caution": "The crystal's structure or ground state is in some doubt; see the notes after the results.", "values": {"mean_charges_e": {"C": 0.22, "H": 0.05, "N": -0.82, "S": 0.23}, "charges_of_unlike_sites_e": {"C1": 0.57, "C2": -0.01, "C3": 0.35, "C4": -0.02, "C5": -0.04, "C6": 0.5, "C7": -0.03, "C8": -0.05, "C9": 0.97, "C10": -0.01, "C11": 0.04, "C12": 0.45, "C13": 0.33, "C14": 0.0, "H1": 0.05, "H2": 0.03, "H3": 0.03, "H4": 0.07, "H5": 0.09, "H6": 0.05, "H7": 0.07, "H8": 0.1, "H9": 0.07, "H10": 0.07, "H11": 0.08, "H12": 0.0, "H13": 0.01, "H14": 0.06, "H15": 0.02, "N1": -0.65, "N2": -1.34, "N3": -0.59, "N4": -0.74, "N5": -0.76}, "mean_basin_volumes_Å3": {"C": 9.3, "H": 6.6, "N": 13.5, "S": 26.1}}, "structure": {"cell": {"a": 7.944, "b": 7.956, "c": 10.366, "alpha": 93.88, "beta": 94.86, "gamma": 94.54}, "sites": [["C", "2i", -0.0031, 0.2395, 0.0097], ["C", "2i", 0.0368, 0.5681, 0.2958], ["C", "2i", 0.0575, 0.6304, 0.1762], ["C", "2i", 0.0651, 0.2788, 0.8894], ["C", "2i", 0.1085, 0.3942, 0.6459], ["C", "2i", 0.1651, 0.6995, 0.992], ["C", "2i", 0.2098, 0.2422, 0.8289], ["C", "2i", 0.2289, 0.2993, 0.7064], ["C", "2i", 0.2541, 0.0344, 0.2198], ["C", "2i", 0.2894, 0.7205, 0.8956], ["C", "2i", 0.2863, 0.8312, 0.5488], ["C", "2i", 0.2914, 0.9051, 0.4206], ["C", "2i", 0.3475, 0.5413, 0.1385], ["C", "2i", 0.4192, 0.7054, 0.5687], ["H", "2i", 0.1302, 0.4939, 0.342], ["H", "2i", 0.1286, 0.4392, 0.5516], ["H", "2i", 0.1588, 0.7705, 0.5552], ["H", "2i", 0.2332, 0.7847, 0.8153], ["H", "2i", 0.3033, 0.168, 0.8747], ["H", "2i", 0.3259, 0.5979, 0.8587], ["H", "2i", 0.3052, 0.9341, 0.6257], ["H", "2i", 0.3399, 0.2689, 0.6582], ["H", "2i", 0.3332, 0.4066, 0.107], ["H", "2i", 0.3749, 0.5584, 0.2435], ["H", "2i", 0.4037, 0.7974, 0.9382], ["H", "2i", 0.3995, 0.6013, 0.4932], ["H", "2i", 0.4121, 0.6527, 0.6625], ["H", "2i", 0.4532, 0.6039, 0.0951], ["H", "2i", 0.4534, 0.2346, 0.4358], ["N", "2i", 0.057, 0.1633, 0.1135], ["N", "2i", 0.1947, 0.6206, 0.1015], ["N", "2i", 0.2061, 0.1114, 0.1104], ["N", "2i", 0.3918, 0.954, 0.2304], ["N", "2i", 0.4108, 0.8792, 0.344], ["S", "2i", 0.1378, 0.0268, 0.3569]], "relaxed_in": "r²SCAN+rVV10", "starting_structure": "a measured one from the Crystallography Open Database"}, "ground_state": {"method": "r²SCAN+rVV10", "program": "our DFT code", "energy_above_hull_meV_per_atom": 232, "magnetic_order": "none"}, "notes_on_the_results": {"notes": ["The remaining notes are on the crystal's structure and ground state.", "Its volume ends 8% smaller than in the measured structure from which it began. The calculation leaves out thermal and zero-point expansion.", "In our tests on crystals of molecules, so narrow a gap in r²SCAN+rVV10 was typically 25 to 40% narrower than HSE06's, which may itself be too narrow."]}, "run_times": {"this_property": ["Our DFT code, r²SCAN+rVV10 single point with Bader charges (70 atoms, 60 k-points): 37 s on 16 vCPUs (Intel Xeon)."]}}